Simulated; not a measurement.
{"formula": "Cs2MgCl4", "space_group": "Pnma", "property": "surface energy and band edges", "of": {"face": "(1 0 0)", "termination": "Cs, with 2 Cl at 0.34 Å, Cl at 0.50 Å, Mg at 1.27 Å and Cs at 3.32 Å beneath it as cut"}, "method": {"name": "r²SCAN+rVV10 on a slab, with HSE06 for the band edges that are marked so", "program": "dft", "known_error": "In our tests on ten faces, ionisation energies were on average 0.4 eV off in HSE06 and 0.8 in r²SCAN, and up to 1.1 and 1.7 too low (MgO), and seven faces' affinities 0.3 and 0.4 eV off on average, and up to 0.9 and 1.2; the surface energy is untested."}, "notes": ["The band edges are the crystal's own, and leave out the face's states in the gap.", "The cut isn't flat, but goes round some atoms.", "The cut breaks 25.2 Cs–Cl (3.43 to 4.20 Å) bonds per nm², for the two new faces together.", "The slab is bare and stoichiometric. A learned potential (PET-OMat) chose its cut and starting positions, from which r²SCAN+rVV10 relaxed it, with its middle held. A reconstruction may have been missed.", "The remaining notes are on the crystal's structure and ground state.", "A real form can lie above another if it is made at high pressure or temperature. DFT can also misrank two forms, as r²SCAN puts rutile above anatase, and hcp Co above bcc.", "The gap of a halide in r²SCAN+rVV10 is typically 25 to 35% too narrow, by our tests."], "caution": "The crystal's structure or ground state is in some doubt; see the notes after the results.", "structure": {"cell": {"a": 9.783, "b": 7.346, "c": 12.96}, "sites": [["Cs", "4c", 0.0234, 0.25, 0.1749], ["Cs", "4c", 0.3628, 0.25, 0.9046], ["Mg", "4c", 0.2673, 0.25, 0.5776], ["Cl", "4c", 0.0032, 0.25, 0.9015], ["Cl", "4c", 0.1881, 0.25, 0.4087], ["Cl", "8d", 0.1722, -0.0049, 0.6534]], "relaxed_in": "r²SCAN+rVV10", "starting_structure": "a measured one from the Crystallography Open Database", "slab": {"atoms": 84, "thickness_A": 29.3, "surface_cell": {"a": 7.35, "b": 12.96, "gamma": 90.0}}}, "values": {"surface_energy_J_per_m2": 0.29, "ionisation_energy_eV": 7.26, "electron_affinity_eV": 1.48, "ionisation_energy_hse06_eV": 7.85, "electron_affinity_hse06_eV": 1.34, "gap_at_face_eV": 5.06, "filled_surface_states_above_valence_top_eV": 0.72, "tensile_surface_stress_averaged_over_directions_N_per_m": 0.0, "outer_atoms_move_out_from_slab_middle_A": {"Cs": 0.03}}, "ground_state": {"method": "r²SCAN+rVV10", "program": "dft", "energy_above_hull_meV_per_atom": 30, "magnetic_order": "none"}, "notes_on_the_results": {"notes": ["Another cut of this face gives 0.26 J/m².", "The remaining notes are on the crystal's structure and ground state.", "Another structure of this formula, one built by analogy with a form of Cs₂CaCl₄, in space group I4/mmm, lies 28 meV per atom below the crystal."]}, "run_times": {"this_property": ["The learned potential PET-OMat, first guess at the structure, which DFT may not use (28 atoms): 15 s on 4 vCPUs (AMD EPYC).", "The learned potential PET-OMat, screening and relaxations of candidate slabs, 3 runs (at most 128 atoms): from 1.9 min (1 face) to 11 min (13 faces) on 16 vCPUs, summing to 17 min.", "r²SCAN+rVV10 relaxation in a fixed cell, 10 runs (cell with vacuum): from 27 s (56 atoms, 6 k-points, 5 steps) to 1.7 min (84 atoms, 6 k-points, 6 steps) on 16 vCPUs (AMD EPYC), summing to 8.1 min.", "r²SCAN+rVV10 single point, 15 runs: from 9 s (28 atoms, 24 k-points) to 54 s (84 atoms, 6 k-points, cell with vacuum) on 16 vCPUs, summing to 7.2 min.", "r²SCAN+rVV10 single point, 3 runs (28 atoms): from 21 s (18 k-points) to 36 s (4 k-points, cell with vacuum) on 4 vCPUs (AMD EPYC), summing to 80 s.", "r²SCAN+rVV10 single point with band energies, 5 runs (bands at 14 k-points, cell with vacuum): from 83 s (56 atoms, 9 k-points) to 3.0 min (84 atoms, 6 k-points) on 16 vCPUs, summing to 9.4 min.", "r²SCAN+rVV10 single point with band energies, 2 runs (28 atoms, bands at 1 k-point): 14 s (8 k-points) and 19 s (12 k-points) on 4 vCPUs (AMD EPYC).", "HSE06 single point with band energies (28 atoms, 8 k-points, bands at 2 k-points): 33 s on 32 vCPUs (AMD EPYC).", "HSE06 single point, 5 runs (cell with vacuum): from 42 s (28 atoms, 4 k-points) to 98 s (56 atoms, 2 k-points) on 16 vCPUs, summing to 5.9 min.", "Together these used 13 vCPU-hours.", "These runs were for 5 cuts of its faces together."]}}